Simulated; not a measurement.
{"formula": "V3Ru2Ga2", "space_group": "R-3m", "property": "Bader charges", "method": {"name": "r²SCAN, with Bader's analysis of the density", "program": "our DFT code", "known_error": "In our tests on over 100 crystals, our DFT code's and VASP's mean charges of an element differed by 0.01 e in the median, and by about 0.3 e at most, in perchlorates, where our DFT code's match a calculation with all the electrons."}, "notes": ["Sites are numbered by element in the order of the structure's list, and are given only where an element's atoms differ by 0.05 e or more.", "A Bader charge is not an oxidation state: in a salt it's usually smaller, and in an alloy it also counts how the atoms share the space.", "Our own script averages the atoms' charges, and gives any maximum of the density on a bond between two like atoms of a non-metal or metalloid to those atoms.", "Electrons between the atoms, as in an electride, count as an atom's unless the density has a maximum there."], "caution": "The crystal's structure or ground state is in some doubt; see the notes after the results.", "values": {"mean_charges_e": {"V": 0.76, "Ru": -1.07, "Ga": -0.06}, "charges_of_unlike_sites_e": {"V1": 1.0, "V2": 0.64}, "mean_basin_volumes_Å3": {"V": 10.8, "Ru": 17.9, "Ga": 13.3}}, "structure": {"cell": {"a": 4.246, "c": 18.22}, "sites": [["V", "3a", 0, 0, 0], ["V", "6c", 0, 0, 0.1514], ["Ru", "6c", 0, 0, 0.2854], ["Ga", "6c", 0, 0, 0.4277]], "relaxed_in": "r²SCAN", "starting_structure": "a calculated one from the Alexandria database"}, "ground_state": {"method": "r²SCAN", "program": "our DFT code", "energy_above_hull_meV_per_atom": 16, "magnetic_order": "antiferromagnetic"}, "notes_on_the_results": {"notes": ["The remaining notes are on the crystal's structure and ground state.", "Only some starts reach its moments, and DFT often gives such a metal moments that the real one lacks, so this one's may not be real."]}, "run_times": {"this_property": ["Our DFT code, r²SCAN single point with Bader charges (14 atoms, 675 k-points, spin-polarised): 49 s on 16 vCPUs (AMD EPYC)."]}}